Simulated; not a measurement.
{"formula": "BaSrBr2F2", "space_group": "P4mm", "property": "spin–orbit splittings at the band edges", "method": {"name": "r²SCAN with spin–orbit coupling", "program": "dft", "known_error": "In our tests on 11 semiconductors with no atom heavier than tellurium, r²SCAN's split-off energies were typically 5% under the measured ones (in Carrier and Wei, arXiv:cond-mat/0403409), while its gaps are usually too narrow, and its spin splittings have had only one test against measurement (Sakano et al., arXiv:1205.3005)."}, "notes": ["The bands, and so the gap, were made self-consistent with spin–orbit coupling, with no atom moved.", "The remaining notes are on the crystal's structure and ground state.", "The gap of a halide in r²SCAN is typically 25 to 35% too narrow, by our tests."], "structure": {"cell": {"a": 4.376, "c": 7.432}, "sites": [["Ba", "1a", 0, 0, 0], ["Sr", "1b", 0.5, 0.5, 0.3752], ["Br", "1a", 0, 0, 0.5352], ["Br", "1b", 0.5, 0.5, 0.8321], ["F", "2c", 0.5, 0, 0.2012]], "relaxed_in": "r²SCAN", "starting_structure": "a calculated one from the Open Quantum Materials Database"}, "values": {"r²SCAN_gap_without_the_coupling_eV": 5.42, "r²SCAN_gap_with_the_coupling_eV": 5.25, "valence_top_at": "Γ", "conduction_bottom_at": "Γ", "valence_split_off_energy_eV": 0.52, "valence_spin_splitting_meV": 0, "valence_spin_splitting_coefficient_α_eV_Å": "under 0.05", "conduction_spin_splitting_meV": 0, "conduction_spin_splitting_coefficient_α_eV_Å": "under 0.05"}, "ground_state": {"method": "r²SCAN", "program": "dft", "energy_above_hull_meV_per_atom": 14, "magnetic_order": "none"}, "notes_on_the_results": {"notes": ["Without the coupling, the valence edge at Γ has three levels within 53 meV. With it, the second pair of levels there lies 44 meV lower than the first, and the third 540 meV lower. That fits one threefold level which the crystal field has split, with a split-off energy of 516 meV, though the levels' orbitals weren't examined.", "Without the coupling, the conduction edge isn't a threefold level that lies clear of the other bands, so it gets no split-off energy.", "Spins at the valence edge: the band's two branches lie within 1 meV of each other. Near Γ they have no splitting that is linear in k, or one with a coefficient under 0.05 eV Å.", "Spins at the conduction edge: the band's two branches lie within 1 meV of each other. Near Γ they have no splitting that is linear in k, or one with a coefficient under 0.05 eV Å."]}, "run_times": {"this_property": ["r²SCAN+SOC single point with band energies (6 atoms, 64 k-points, with a search for the band edges over many further k-points): 11 s on 16 vCPUs (Intel Xeon)."]}}